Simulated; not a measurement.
{"formula": "Li4HfIrO6", "space_group": "C2", "property": "orbital make-up of the electronic states", "method": {"name": "r²SCAN, with Löwdin's projections of the states", "program": "our DFT code", "known_error": "In our tests on 61 crystals, our DFT code and VASP agreed within 0.05 eV on a centre and 1 point on a share nine times in ten, but another choice of orbitals often changes a share by 10 to 60% of itself, and typically moves a centre by 0.1 eV, or by 0.3 for an early metal's d and 0.7 for a metal's p."}, "notes": ["Our DFT code projects the states on free atoms' orbitals, made orthogonal by Löwdin's method, and our own script averages over energy, so counts and shares are approximate.", "A shell's centre is the mean energy of the middle 80% of its filled states, over all its element's atoms, and its marks are the means around their 10% and 90% points. Its count includes its share of the bonds, so a formally empty shell has one too.", "What a shell has below the lowest energy that is counted, as in the 2s bands of N, O and F, is left out, so its count can be short.", "Energies are from the valence-band top, and states are counted down to −12 eV. A shell may have gaps between its marks, so its centre is a mean and needn't be a level. Weight in a distant band can pull a mark far out, and the centre too.", "The shares of the highest filled and the lowest empty state are means over any states that are degenerate with them. Those within 0.3 eV can differ, since a flatter band nearby can outweigh that state.", "The rest of the states lies in shells that aren't named, such as most elements' outer s, or in no orbital, as between the atoms. Most metals' empty p shells aren't projected on, so their neighbours' counts and shares take in part of that weight.", "These states are calculated without spin–orbit coupling, which would split Hf 5d and Ir 5d.", "The remaining notes are on the crystal's structure and ground state.", "The magnetic orders were compared without spin–orbit coupling, which is strong on Ir, and can change which is lowest.", "r²SCAN can choose the wrong magnetic order, or give one to a crystal that really has none."], "caution": "The crystal's structure or ground state is in some doubt; see the notes after the results.", "values": {"filled_shells": {"Hf 5d": {"electrons_per_atom": 1.8, "centre_eV": -4.89, "lower_mark_eV": -6.5, "upper_mark_eV": -2.7}, "Ir 5d": {"electrons_per_atom": 6.7, "centre_eV": -3.69, "lower_mark_eV": -6.5, "upper_mark_eV": -0.3}, "O 2p": {"electrons_per_atom": 5.1, "centre_eV": -3.89, "lower_mark_eV": -6.2, "upper_mark_eV": -1.8}}, "shares_within_0.3_eV_of_the_valence_band_top_percent": {"Ir 5d": 54, "O 2p": 43, "Hf 5d": 1, "the rest": 2}, "shares_within_0.3_eV_of_the_conduction_band_bottom_percent": {"Ir 5d": 61, "O 2p": 35, "Hf 5d": 2, "the rest": 2}, "shares_of_the_highest_filled_state_percent": {"Ir 5d": 52, "O 2p": 46, "Hf 5d": 1, "the rest": 1}, "shares_of_the_lowest_empty_state_percent": {"Ir 5d": 62, "O 2p": 33, "Hf 5d": 3, "the rest": 3}}, "structure": {"cell": {"a": 5.183, "b": 8.919, "c": 5.192, "beta": 108.77}, "sites": [["Li", "2a", 0, 0, 0], ["Li", "2a", 0, 0.3107, 0], ["Li", "2a", 0, 0.6343, 0], ["Li", "2b", 0, 0.153, 0.5], ["Hf", "2b", 0, 0.8125, 0.5], ["Ir", "2b", 0, 0.4881, 0.5], ["O", "4c", 0.2407, 0.6496, 0.749], ["O", "4c", 0.2455, 0.4837, 0.2696], ["O", "4c", 0.2453, 0.3283, 0.7364]], "relaxed_in": "r²SCAN", "starting_structure": "a calculated one from the Open Quantum Materials Database"}, "ground_state": {"method": "r²SCAN", "program": "our DFT code", "energy_above_hull_meV_per_atom": 42, "magnetic_order": "antiferromagnetic"}, "notes_on_the_results": {"notes": ["The remaining notes are on the crystal's structure and ground state.", "Without a U, the gap in r²SCAN of a compound with moments on an open d shell can be several times too narrow."]}, "run_times": {"this_property": ["Our DFT code, r²SCAN single point with density of states (24 atoms, 120 k-points, 960-point k-mesh for the density of states, spin-polarised): 7.2 min on 16 vCPUs (Intel Xeon)."]}}